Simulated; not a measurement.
{"formula": "C12H13Br2OP", "space_group": "Cc", "property": "orbital make-up of the electronic states", "method": {"name": "r²SCAN+rVV10, with Löwdin's projections of the states", "program": "our DFT code", "known_error": "In our tests on 61 crystals, our DFT code and VASP agreed within 0.05 eV on a centre and 1 point on a share nine times in ten, but another choice of orbitals often changes a share by 10 to 60% of itself, and typically moves a centre by 0.1 eV, or by 0.3 for an early metal's d and 0.7 for a metal's p."}, "notes": ["Our DFT code projects the states on free atoms' orbitals, made orthogonal by Löwdin's method, and our own script averages over energy, so counts and shares are approximate.", "A shell's centre is the mean energy of the middle 80% of its filled states, over all its element's atoms, and its marks are the means around their 10% and 90% points. Its count includes its share of the bonds, so a formally empty shell has one too.", "What a shell has below the lowest energy that is counted, as in the 2s bands of N, O and F, is left out, so its count can be short.", "Energies are from the valence-band top, and states are counted down to −12 eV. A shell may have gaps between its marks, so its centre is a mean and needn't be a level. Weight in a distant band can pull a mark far out, and the centre too.", "The shares of the highest filled and the lowest empty state are means over any states that are degenerate with them. Those within 0.3 eV can differ, since a flatter band nearby can outweigh that state.", "The rest of the states lies in shells that aren't named, such as most elements' outer s, or in no orbital, as between the atoms.", "These states are calculated without spin–orbit coupling, which would split Br 4p.", "The remaining notes are on the crystal's structure and ground state.", "In a crystal of molecules, the gap in r²SCAN+rVV10 was typically 35 to 45% narrower than by G₀W₀ in our tests."], "structure": {"cell": {"a": 13.639, "b": 9.799, "c": 10.915, "beta": 119.9}, "sites": [["C", "4a", 0, 0.0353, 0], ["C", "4a", 0.0145, 0.1751, 0.9939], ["C", "4a", 0.1457, 0.3828, 0.6961], ["C", "4a", 0.1732, 0.1604, 0.8299], ["C", "4a", 0.1926, 0.2419, 0.7291], ["C", "4a", 0.2513, 0.2013, 0.6653], ["C", "4a", 0.2601, 0.3035, 0.5707], ["C", "4a", 0.3062, 0.0664, 0.6806], ["C", "4a", 0.3415, 0.4592, 0.2624], ["C", "4a", 0.3569, 0.3187, 0.2567], ["C", "4a", 0.4138, 0.4677, 0.8847], ["C", "4a", 0.4433, 0.2519, 0.3722], ["H", "4a", 0.0561, 0.0221, 0.594], ["H", "4a", 0.0832, 0.2283, 0.0819], ["H", "4a", 0.2023, 0.2178, 0.9279], ["H", "4a", 0.0825, 0.145, 0.7879], ["H", "4a", 0.1523, 0.4365, 0.7875], ["H", "4a", 0.214, 0.0609, 0.8526], ["H", "4a", 0.2905, -0.0045, 0.7457], ["H", "4a", 0.3004, 0.2629, 0.1615], ["H", "4a", 0.3412, 0.3051, 0.5739], ["H", "4a", 0.2747, 0.0206, 0.5762], ["H", "4a", 0.3977, 0.078, 0.7269], ["H", "4a", 0.4039, 0.3587, 0.891], ["H", "4a", 0.4581, 0.1439, 0.3681], ["P", "4a", 0.219, 0.4667, 0.6143], ["O", "4a", 0.1571, 0.4348, -0.0026], ["Br", "4a", 0.1503, 0.2573, 0.368], ["Br", "4a", 0.4792, 0.1191, 0.062]], "relaxed_in": "r²SCAN+rVV10", "starting_structure": "a measured one from the Crystallography Open Database"}, "values": {"filled_shells": {"C 2p": {"electrons_per_atom": 2.9, "centre_eV": -4.12, "lower_mark_eV": -8.3, "upper_mark_eV": -0.5}, "H 1s": {"electrons_per_atom": 0.7, "centre_eV": -4.92, "lower_mark_eV": -9.5, "upper_mark_eV": -2.2}, "P 3p": {"electrons_per_atom": 1.8, "centre_eV": -4.84, "lower_mark_eV": -9.1, "upper_mark_eV": -2.1}, "O 2p": {"electrons_per_atom": 4.9, "centre_eV": -1.97, "lower_mark_eV": -4.7, "upper_mark_eV": -0.7}, "Br 4p": {"electrons_per_atom": 5.1, "centre_eV": -1.41, "lower_mark_eV": -4.4, "upper_mark_eV": -0.3}}, "shares_within_0.3_eV_of_the_valence_band_top_percent": {"C 2p": 59, "Br 4p": 31, "H 1s": 6, "O 2p": 2, "P 3p": 1, "the rest": 2}, "shares_within_0.3_eV_of_the_conduction_band_bottom_percent": {"C 2p": 54, "Br 4p": 30, "H 1s": 4, "the rest": 12}, "shares_of_the_highest_filled_state_percent": {"C 2p": 62, "Br 4p": 26, "H 1s": 6, "O 2p": 3, "P 3p": 1, "the rest": 2}, "shares_of_the_lowest_empty_state_percent": {"C 2p": 54, "Br 4p": 29, "H 1s": 5, "the rest": 12}}, "ground_state": {"method": "r²SCAN+rVV10", "program": "our DFT code", "energy_above_hull_meV_per_atom": 165, "magnetic_order": "none"}, "run_times": {"this_property": ["Our DFT code, r²SCAN+rVV10 single point with density of states (58 atoms, 4×4×4 k-mesh, 8×8×8 k-mesh for the density of states): 3.4 min on 16 vCPUs (AMD EPYC)."]}}